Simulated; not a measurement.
{"formula": "TaCoRhGa", "space_group": "F-43m", "property": "Bader charges", "method": {"name": "r²SCAN, with Bader's analysis of the density", "program": "our DFT code", "known_error": "In our tests on over 100 crystals, our DFT code's and VASP's mean charges of an element differed by 0.01 e in the median, and by about 0.3 e at most, in perchlorates, where our DFT code's match a calculation with all the electrons."}, "notes": ["A Bader charge is not an oxidation state: in a salt it's usually smaller, and in an alloy it also counts how the atoms share the space.", "Our own script averages the atoms' charges, and gives any maximum of the density on a bond between two like atoms of a non-metal or metalloid to those atoms.", "Electrons between the atoms, as in an electride, count as an atom's unless the density has a maximum there.", "The values leave out spin–orbit coupling.", "The remaining notes are on the crystal's structure and ground state.", "r²SCAN puts the magnetic metals Cr, Fe and Co too low in energy beside many of their compounds, so one that has been made can seem unstable, most of all where that element is among its competing phases.", "r²SCAN can give a metal moments that are too large, or that the real one lacks, and can choose the wrong order."], "caution": "The crystal's structure or ground state is in some doubt; see the notes after the results.", "values": {"mean_charges_e": {"Ta": 1.3, "Co": -0.25, "Rh": -1.24, "Ga": 0.19}, "mean_basin_volumes_Å3": {"Ta": 13.3, "Co": 12.6, "Rh": 17.9, "Ga": 12.7}}, "structure": {"cell": {"a": 6.089}, "sites": [["Ta", "4a", 0, 0, 0], ["Co", "4c", 0.25, 0.25, 0.25], ["Rh", "4d", 0.75, 0.75, 0.75], ["Ga", "4b", 0.5, 0.5, 0.5]], "relaxed_in": "r²SCAN", "starting_structure": "a calculated one from the Open Quantum Materials Database"}, "ground_state": {"method": "r²SCAN", "program": "our DFT code", "energy_above_hull_meV_per_atom": 38, "magnetic_order": "ferromagnetic"}, "notes_on_the_results": {"notes": ["The remaining notes are on the crystal's structure and ground state.", "The gap depends on the magnetic order: on the k-points of the final runs in r²SCAN, an order with opposed spins at +16.5 meV per Co has a gap of about 0.3 eV, where the given order has none."]}, "run_times": {"this_property": ["Our DFT code, r²SCAN single point with Bader charges (4 atoms, 16×16×16 k-mesh, spin-polarised): 1.9 min on 4 vCPUs (Intel Xeon)."]}}